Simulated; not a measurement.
{"material": "amorphous C₆₁Si₃₉ at 2.719 g/cm³", "nominal_atomic_percent": {"C": 61.0, "Si": 39.0}, "how_its_cells_were_made": "Learned potentials (NEPs) cooled 6 melts of about 100 atoms (starting temperature 3500 to 4300 K) at 7.6 to 36 K/ps, at the stated density. Of several coolings of each, the amorphous one of lowest energy was annealed by the learned potential PET-MAD. The amorphous ones were 2 from NEP89 and 4 from the NEP fitted to PBEsol. VASP, in r²SCAN+rVV10 without spin, then relaxed each glass's atoms at 0 K. Springs hindered gas molecules from forming while it was hot. The density is an input. So fast a quench leaves far more dangling bonds than a real film has, and the composition may really crystallise or unmix.", "cell": "Number 2 of 6. One cell's values scatter about the glass's.", "atoms_in_the_cell": {"C": 61, "Si": 39}, "structure": {"method": "A learned potential's quench, last relaxed in r²SCAN+rVV10 by our DFT code.", "cubic_cell_side_angstrom": 10.374, "positions_angstrom": {"C": [[7.93, 7.75, 7.31], [9.59, 0.25, 4.49], [2.57, 8.5, 3.57], [3.63, 4.63, 9.08], [4.41, 9.76, 5.29], [9.72, 2.17, 0.89], [8.48, 6.67, 1.04], [8.82, 3.25, 1.3], [2.47, 5.59, 8.53], [1.38, 1.03, 0.31], [8.9, 3.66, 8.26], [7.16, 1.6, 3.59], [2.87, 6.92, 5.84], [3.55, 7.76, 1.44], [7.98, 5.94, 2.32], [3.71, 8.26, 2.82], [9.59, 4.98, 7.63], [2.53, 1.63, 9.89], [2.81, 8.53, 8.46], [2.42, 5.01, 2.68], [1.67, 0.82, 3.71], [0.69, 2.02, 1.12], [1.42, 2.28, 3.41], [7.92, 6.31, 10.2], [1.9, 9.69, 7.89], [5.97, 3.87, 5.66], [8.87, 8.0, 6.04], [1.53, 3.35, 6.25], [4.42, 6.71, 0.97], [1.16, 8.19, 3.15], [5.72, 10.11, 8.57], [6.77, 5.33, 10.25], [0.81, 10.17, 0.25], [9.1, 0.19, 8.75], [0.95, 1.94, 6.87], [5.13, 7.0, 8.15], [3.96, 1.79, 7.09], [9.27, 3.7, 4.47], [7.0, 4.83, 6.34], [1.47, 9.45, 6.37], [0.03, 7.68, 9.27], [8.07, 1.66, 6.43], [2.43, 3.86, 1.7], [7.0, 0.84, 0.81], [7.07, 8.92, 3.58], [4.72, 5.86, 2.07], [1.34, 6.54, 6.01], [1.1, 7.66, 1.74], [1.02, 5.1, 3.37], [9.97, 9.78, 1.18], [4.54, 4.32, 6.06], [3.66, 5.58, 3.11], [1.46, 2.79, 2.1], [7.25, 0.32, 6.37], [3.99, 1.84, 0.27], [8.98, 6.79, 4.97], [4.09, 2.3, 3.98], [5.78, 6.91, 4.94], [6.22, 2.8, 8.76], [2.21, 7.6, 0.94], [5.84, 3.4, 2.17]], "Si": [[7.28, 2.35, 1.88], [6.42, 6.64, 6.75], [2.41, 1.18, 8.0], [8.6, 1.9, 4.66], [7.46, 7.03, 3.82], [3.38, 2.92, 5.65], [3.72, 0.49, 3.78], [1.12, 4.99, 7.22], [3.38, 6.91, 7.56], [0.47, 6.67, 4.24], [8.76, 5.04, 5.79], [9.49, 1.88, 7.69], [0.33, 8.04, 6.49], [8.94, 6.65, 8.58], [8.13, 9.59, 5.06], [4.18, 5.86, 4.94], [5.28, 8.52, 4.11], [7.55, 9.67, 7.94], [9.35, 4.51, 2.69], [8.82, 0.59, 0.27], [2.88, 8.74, 5.38], [5.27, 0.4, 6.69], [5.87, 2.89, 4.04], [7.23, 3.16, 7.18], [4.09, 2.76, 2.05], [7.64, 3.78, 9.67], [9.91, 7.88, 0.81], [0.82, 0.56, 5.46], [4.63, 8.69, 8.78], [6.45, 0.1, 2.63], [4.61, 3.49, 7.85], [0.34, 9.54, 8.98], [1.85, 7.17, 9.53], [0.79, 3.62, 4.51], [5.68, 1.27, 9.8], [5.04, 5.9, 9.7], [2.97, 3.44, 10.3], [6.34, 5.09, 1.73], [0.27, 10.01, 3.02]]}}, "density": {"method": "It's an input.", "g_per_cm3": 2.72}, "pressure": {"method": "The static pressure at that density, in r²SCAN+rVV10 by our DFT code.", "known_error": "It was within 1.5 GPa of VASP's in 19 films. It depends on the quench, and isn't a prediction of a deposited film's stress.", "gpa": -8.5}, "thermal_conductivity": {"method": "Calculated by the harmonic theory of Allen and Feldman, in r²SCAN+rVV10 without spin, by our plane-wave PAW DFT code. That relaxed the cell's atoms again at its volume, to 0.003 eV/Å, and found its force constants by perturbation theory, at 500 eV and the k-point (¼, ¼, ¼). They were interpolated to 4×4×4 wavevectors, with the long-ranged forces of the Born charges. A mode's diffusivity sums its couplings to the others by the heat flux, and we gave that sum's delta function a Gaussian's standard deviation of 1.9 meV, which is four spacings of the lower half of the modes. The modes have Bose–Einstein statistics, and the structure is frozen at every temperature. Anharmonicity, the long free paths of sound waves, any electrons' heat and a film's interfaces are left out.", "known_error": "It failed its check, and can read far too low. For 17 films of silicon nitride, silicon and carbon at room temperature, it gave a median 0.7 of the measured value, and 0.4 to 1.0 for eight in ten. It told them apart no better than one constant does. Hydrogenated silicon came out at a third of the measured value, and a bulk diamond-like carbon at under a tenth. Three carbon films read 0.8 to 1.5 at room temperature, and 0.4 to 0.9 at 100 K.", "cautions": ["Some of these results are doubtful; see the notes after them."], "at_300_k_w_per_m_k": 1.33, "along_x_y_and_z_at_300_k_w_per_m_k": [1.41, 1.27, 1.3], "by_temperature_w_per_m_k": {"100 K": 0.502, "150 K": 0.823, "200 K": 1.06, "250 K": 1.22, "300 K": 1.33, "400 K": 1.47, "500 K": 1.54, "600 K": 1.59}, "notes_on_the_results": {"cautions": ["In this cell, halving or doubling the Gaussian changes the value at 300 K by 11%.", "In this cell, halving or doubling the Gaussian changes the value at 100 K by 25%."]}}, "dielectric_response": {"method": "Perturbation theory in r²SCAN+rVV10 by our DFT code, on a shifted 2×2×2 mesh, with the ions' part from the harmonic modes at Γ. One soft mode can dominate that part in a cell.", "known_error": "These weren't checked against measurements, and defect levels in a quenched cell's gap can inflate them. In 16 cells the electronic constant was a median 7% above that of a method in VASP, and the static one 11%.", "electronic_dielectric_constant": 9.6, "static_dielectric_constant": 14.8, "mean_born_charges_e": {"C": -1.75, "Si": 2.74}}, "run_times": ["r²SCAN+rVV10 relaxation, perturbation theory with a field and Allen–Feldman sums in our DFT code (100 atoms): 496 s on 16 vCPUs (AMD EPYC)."]}